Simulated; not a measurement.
{"formula": "Rb2CdCl4", "space_group": "I4/mmm", "property": "electronic permittivity and Born charges", "method": {"name": "HSE06 perturbation theory, with the ions held, on the structure from r²SCAN+rVV10", "program": "dft", "known_error": "In our tests of HSE06 on 19 crystals without moments, the electronic permittivity was typically 2% from the measured one, and at worst 35% too low."}, "notes": ["The indices and the reflectance, at normal incidence, hold well below the gap and above the vibrations, and the polarisability is by Clausius and Mossotti's relation. A single permittivity is a mean over directions, and the single index and the reflectance follow from the mean electronic permittivity. The principal indices are listed lowest first, and the birefringence is their spread.", "Tensors have x along a and y in the plane of a and b, and a Born tensor is that of the atom at its site's listed position, with a row for each direction of the field. An element's sites are numbered in the structure's order.", "The structure's stability wasn't tested in HSE06.", "The remaining notes are on the crystal's structure and ground state.", "The gap of a halide in r²SCAN+rVV10 is typically 25 to 35% too narrow, by our tests."], "caution": "Some of these results are doubtful; see the notes after them.", "structure": {"cell": {"a": 5.17, "c": 16.116}, "sites": [["Rb", "4e", 0, 0, 0.3605], ["Cd", "2a", 0, 0, 0], ["Cl", "4c", 0, 0.5, 0], ["Cl", "4e", 0, 0, 0.1613]], "relaxed_in": "r²SCAN+rVV10", "starting_structure": "a calculated one from the Materials Project"}, "values": {"electronic_permittivity": 2.62, "refractive_index": 1.62, "principal_refractive_indices": [1.608, 1.625, 1.625], "birefringence": 0.017, "reflectance_below_the_gap": 0.056, "electronic_polarisability_Å3_per_formula_unit": 18.1, "electronic_permittivity_tensor": [[2.64, 0, 0], [0, 2.64, 0], [0, 0, 2.59]], "born_charges_e": [{"site": "Rb", "mean": 1.23, "tensor": [[1.21, 0, 0], [0, 1.21, 0], [0, 0, 1.28]]}, {"site": "Cd", "mean": 2.47, "tensor": [[2.6, 0, 0], [0, 2.6, 0], [0, 0, 2.21]]}, {"site": "Cl1", "mean": -1.26, "tensor": [[-0.97, 0, 0], [0, -2.06, 0], [0, 0, -0.75]]}, {"site": "Cl2", "mean": -1.21, "tensor": [[-0.99, 0, 0], [0, -0.99, 0], [0, 0, -1.63]]}]}, "ground_state": {"method": "r²SCAN+rVV10", "program": "dft", "energy_above_hull_meV_per_atom": 16, "magnetic_order": "none"}, "notes_on_the_results": {"notes": ["Those differ slightly, which adds to the error of any difference between the runs, and can by itself fail a check.", "The field's k-mesh was a little too coarse. So HSE06's response is corrected by two thirds of the change that r²SCAN shows from that mesh to a converged one, since HSE06's electronic permittivity changed by about that share in our tests. Uncorrected, the mean electronic permittivity is 2.61.", "The remaining notes are on the crystal's structure and ground state.", "Learned potentials relaxed some other structures of this formula and put them higher, and DFT didn't calculate them, so one may still be lower."]}, "run_times": {"this_property": ["HSE06 single point (7 atoms, 16 k-points): 7 s on 16 vCPUs (AMD EPYC).", "HSE06 DFPT permittivity and Born charges with their ground state (7 atoms, 16 k-points): 2.8 min on 16 vCPUs (AMD EPYC).", "r²SCAN DFPT permittivity and Born charges with their ground state (7 atoms, 16 k-points): 30 s on 4 vCPUs (AMD EPYC).", "r²SCAN DFPT permittivity and Born charges with their ground state (7 atoms, 75 k-points, further k-points of its own for the field's response): 25 s on 4 vCPUs (AMD EPYC).", "Together these used 50 vCPU-minutes."]}}